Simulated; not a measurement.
{"material": "amorphous BNbO₄ on Si", "family": "amorphous insulators on silicon, germanium and other cubic channels", "design": {"channel": "Si", "host": "B", "guest": "Nb", "share": 0.5, "nitrogen": 0}, "what": "band alignment of amorphous BNbO₄ and Si(001), as the mean of 10 stacks", "method": "A stack is periodic, with two abrupt interfaces on Si(001), and has no native oxide, interlayer or hydrogen. No fixed charge is added. The insulator has just enough extra anions to take the electrons of the faces' cut bonds. The insulator was melted and quenched between the faces by the learned potential PET-MAD, with every mass set to 25 u, under restraints that keep the channel whole, its back bonds free of anions, the anions apart and the film unpolarised. Then r²SCAN relaxed it for up to about eight steps at one k-point, with the channel's inner planes held, and lined up the two sides by the potentials at their atoms. The insulator's edges are medians over 6 cells of the glass alone, which PET-MAD quenched and r²SCAN relaxed. They are from PBE0 with 1/ε∞ of exact exchange, in one snapshot of PET-MAD's zero-point and 300 K vibrations. The channel's edges are HSE06's at r²SCAN's lattice, with the valence edge raised as spin–orbit coupling raises r²SCAN's. The code is our DFT code, but for the channel's lattice and spin–orbit shift and the glass's ε∞, which are VASP's. VASP is version 6.6.1, in our patched build r9 for the channel, and our patched build r10 for the permittivity. Stacks and cells of the glass are tested by their structures, with limits of our own, and those that fail are left out of the means. A stack fails if no chain of bonds leads through its insulator, if it holds a molecule of N₂, or if it partly crystallised. A cell of the glass fails for either of the last two reasons, and also counts as partly crystallised if neighbouring cations' bond-order vectors q₆ overlap by over 0.5 on average. One with a bond between two anions is also run in r²SCAN on 2×2×2 k-points, and fails unless it has a gap of at least 0.5 eV there. Any that fail several tests are counted under only one. The method's own check against measurements was made without these tests. In 2 of the 6 cells of the glass that count, the relaxation stopped with a force of over 0.1 eV/Å left. The largest is 0.75 eV/Å. In 4 of the 6 cells of the glass that count, the conduction edge passes over a different number of empty levels in the snapshot than at rest, so its shift with the vibrations is partly a change of level. PET-MAD gives forces in two ways, as the gradient of its energy and by a quicker direct prediction, which needn't agree with it. The glass alone was quenched with the gradient. The stacks, and the glasses in the method's own check against measurements, were quenched with the direct forces. On average, the middles of the stacks' films are 89% as dense as the glass. The optical permittivity is from r²SCAN in VASP.", "check_against_measurements": {"summary": "This method failed its check, against internal photoemission from one group on 12 channels and photoemission from seven groups on silicon. Between channels, a change in the insulator's conduction edge over the channel's valence edge was 0.68 eV off (root mean square), where 0.5 was allowed and predicting no change gives 0.70. A change of insulator was 0.69 eV off for electrons, against 0.64, and 0.87 for holes, against 0.92. Without silica, both were about twice as far off as predicting no change. Against internal photoemission, the conduction edges of insulators other than silica lay 0.5 eV too low on silicon, on average, and 0.5 eV too high on germanium. Barriers for holes were 0.7 eV too high on average, and Al₂O₃'s and HfO₂'s on silicon 0.9 to 2.3 eV too high. Nine of the alloy channels weren't compared, SiGe among them. The channel's gap, which the barrier for electrons subtracts, is unchecked, as are the density, the permittivity and the bonds.", "properties": {}}, "caveats": ["The potential feels no long-range field, and it sets where the ions near the interface end up, and so the interface's dipole. Melting eight pairs again in r²SCAN moved their mean barriers by up to 0.7 eV, and the standard errors leave that out.", "A stack has a gap if r²SCAN gives it over 0.3 eV at its one k-point. The others are averaged in, and the mean is unsound if they are the majority.", "By our own rule, a cell is partly crystallised if its cations' strongest Bragg peak is over half a perfect crystal's. Glassy ones have 0.15 to 0.4 of it, and some lie between.", "The hybrid's gaps of these glasses can miss those of real films by about 2 eV either way. Silica's is 9.9 eV against a measured 8.9 (Afanas'ev and Stesmans, 2000)."], "percent_of_stacks_with_a_gap": 50.0, "channel_gap_ev": 1.117, "values": {"electron_barrier_ev": 0.537, "hole_barrier_ev": 4.255, "insulator_gap_ev": 5.909, "density_g_cm3": 2.936, "optical_permittivity": 3.116}, "standard_errors_of_sampling": {"electron_barrier_ev": 0.127, "hole_barrier_ev": 0.102, "insulator_gap_ev": 0.129, "density_g_cm3": 0.065, "optical_permittivity": 0.074}, "standard_deviation_between_stacks_ev": 0.284, "with_the_glass_edges_from": {"r2scan": {"electron_barrier_ev": -0.39, "hole_barrier_ev": 2.862}, "hse06": {"electron_barrier_ev": -0.078, "hole_barrier_ev": 3.638}, "dielectric_dependent_pbe0_at_rest": {"electron_barrier_ev": 0.545, "hole_barrier_ev": 4.446}}, "tests_of_the_structures": {"stacks": {"calculated": 10, "passed": 10}, "cells_of_the_glass": {"calculated": 6, "passed": 6}}, "definitions": "The barrier for holes is the channel's valence edge less the insulator's, and that for electrons is the insulator's conduction edge less the channel's. By our own rule, the glass's valence edge passes over one filled level for every 20 anions, which in oxides usually puts it 0.2 to 0.7 eV under the highest, and with nitrogen can put it further. Its conduction edge passes over up to as many empty levels that are spread over fewer than ten atoms.", "run_times": ["r²SCAN and HSE06 on the channel's crystal in our DFT code (8 atoms): 26 s on 16 vCPUs (Intel Xeon).", "melt and quench of the insulator on the channel with PET-MAD, 10 runs (224 atoms): 628 to 1,388 s each on 16 vCPUs (AMD EPYC, Intel Xeon).", "r²SCAN relaxation of the stack in our DFT code, 10 runs (224 atoms): 188 to 330 s each on 16 vCPUs (Intel Xeon).", "melt, quench and vibrations of the glass with PET-MAD, on its energy's gradient, 6 runs (108 atoms): 3,241 to 3,745 s each on 4 vCPUs (AMD EPYC).", "r²SCAN relaxation of the glass in our DFT code, 6 runs (108 atoms): 176 to 920 s each on 16 vCPUs (AMD EPYC, Intel Xeon).", "levels of the glass in our DFT code, once with HSE06 and twice with dielectric-dependent PBE0, 6 runs (108 atoms): 249 to 489 s each on 16 vCPUs (AMD EPYC, Intel Xeon)."]}